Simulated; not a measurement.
{"formula": "La4Sb3Te", "space_group": "P2/c", "property": "electric field gradients and quadrupole couplings", "method": {"name": "r²SCAN+rVV10", "program": "dft", "known_error": "In our tests on 74 crystals, 83 quadrupole couplings of various elements lay typically 10% from the measured ones, and within 25% four times in five, though small ones can be far off."}, "notes": ["The gradients are for atoms at rest. Vzz is the tensor's principal value of largest size. A coupling is the size of eQVzz/h, for the isotope's tabulated quadrupole moment Q (Stone, IAEA, INDC(NDS)-0833, 2021). A site's number counts its element's sites in the structure's order.", "Spin–orbit coupling is left out, which can move the gradients at and beside Sb and Te. In our tests it moved some heavy elements' by next to nothing, and Bi's in Bi₂Se₃ by over half."], "caution": "Some of these results are doubtful; see the notes after them.", "structure": {"cell": {"a": 7.976, "b": 9.215, "c": 7.976, "beta": 109.44}, "sites": [["La", "4g", 0.2438, 0.1285, 0.0004], ["La", "4g", 0.2478, 0.3783, 0.497], ["Sb", "2e", 0, 0.124, 0.25], ["Sb", "2e", 0, 0.6259, 0.25], ["Sb", "2f", 0.5, 0.3739, 0.25], ["Te", "2f", 0.5, 0.8759, 0.25]], "relaxed_in": "r²SCAN+rVV10", "starting_structure": "a guess, made by putting other elements into another crystal's structure, and relaxing or resizing it with learned potentials"}, "values": {"sites": {"La1": {"Vzz_1e21_V_per_m2": -2.98, "asymmetry": 0.16, "isotope": "139La", "quadrupole_coupling_size_MHz": 14.8, "highest_NQR_line_MHz": 3.17}, "La2": {"Vzz_1e21_V_per_m2": 3.0, "asymmetry": 0.17, "isotope": "139La", "quadrupole_coupling_size_MHz": 14.9, "highest_NQR_line_MHz": 3.19}, "Sb1": {"Vzz_1e21_V_per_m2": -2.66, "asymmetry": 0.62, "Vzz_axis": "towards a neighbouring La", "isotope": "121Sb", "quadrupole_coupling_size_MHz": 35.0, "highest_NQR_line_MHz": 9.85}, "Sb2": {"Vzz_1e21_V_per_m2": 2.42, "asymmetry": 0.02, "Vzz_axis": "towards a neighbouring La", "isotope": "121Sb", "quadrupole_coupling_size_MHz": 31.8, "highest_NQR_line_MHz": 9.54}, "Sb3": {"Vzz_1e21_V_per_m2": -1.0, "asymmetry": 0.73, "Vzz_axis": "at 53° to its shortest bond (to La)", "isotope": "121Sb", "quadrupole_coupling_size_MHz": 13.2, "highest_NQR_line_MHz": 3.64}, "Te": {"Vzz_1e21_V_per_m2": 0.72, "asymmetry": 0.61}}}, "ground_state": {"method": "r²SCAN+rVV10", "program": "dft", "energy_above_hull_meV_per_atom": 0, "magnetic_order": "none"}, "notes_on_the_results": {"notes": ["At Sb3, a coarser mesh of k-points changes the gradient by 6%.", "By Löwdin's projections, Sb1's p orbital along the axis of Vzz holds 1.31 electrons, and the two across it 1.30 each on average; Sb2's p orbital along the axis of Vzz holds 1.30 electrons, and the two across it 1.30 each on average; Sb3's p orbital along the axis of Vzz holds 1.30 electrons, and the two across it 1.31 each on average. These counts move charge from anions to cations, so they compare only between sites with like neighbours, and to about 0.03 electron. In our tests an imbalance of under 0.2 electron followed the gradient poorly.", "At La1, La2 and Te, a coarser mesh of k-points may change the gradient by up to a quarter, or by 0.04 × 10²¹ V/m² where it is small."]}, "run_times": {"this_property": ["r²SCAN+rVV10 single point with electric field gradients, 2 runs (16 atoms): 31 s (180 k-points) and 66 s (384 k-points) on 16 vCPUs (Intel Xeon).", "r²SCAN+rVV10 single point (16 atoms, 180 k-points): 49 s on 16 vCPUs (Intel Xeon).", "Together these used 39 vCPU-minutes."]}}